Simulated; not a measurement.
{"material": "amorphous Tm₁O₁.₀₉N₀.₂₇ on Si", "family": "amorphous insulators on silicon, germanium and other cubic channels", "design": {"channel": "Si", "host": "Tm", "guest": null, "share": 0.3, "nitrogen": 0.2}, "what": "one periodic stack of amorphous Tm₁O₁.₀₉N₀.₂₇ and Si(001), with two interfaces", "formula": "Tm48N16O64Si88", "method": "A stack is periodic, with two abrupt interfaces on Si(001), and has no native oxide, interlayer, hydrogen or fixed charge. The insulator has just enough extra anions to take the electrons of the faces' cut bonds. The insulator was melted and quenched between the faces by the learned potential PET-MAD, with every mass set to 25 u, under restraints that keep the channel whole, its back bonds free of anions, the anions apart and the film unpolarised. Then r²SCAN relaxed it for up to about eight steps at one k-point, with the channel's inner planes held, and lined up the two sides by the potentials at their atoms. The insulator's edges are medians over 6 cells of the glass alone, which PET-MAD quenched and r²SCAN relaxed. They are from PBE0 with 1/ε∞ of exact exchange, in one snapshot of PET-MAD's zero-point and 300 K vibrations. The channel's edges are HSE06's at r²SCAN's lattice, with the valence edge raised as spin–orbit coupling raises r²SCAN's. The code is our DFT code, but for the channel's lattice and spin–orbit shift and the glass's ε∞, which are VASP's.", "check_against_measurements": {"summary": "This method failed its check, against internal photoemission from one group on 12 channels and photoemission from seven groups on silicon. Between channels, a change in the insulator's conduction edge over the channel's valence edge was 0.68 eV off (root mean square), where 0.5 was allowed and predicting no change gives 0.70. A change of insulator was 0.69 eV off for electrons, against 0.64, and 0.87 for holes, against 0.92. Without silica, both were about twice as far off as predicting no change. Against internal photoemission, the conduction edges of insulators other than silica lay 0.5 eV too low on silicon, on average, and 0.5 eV too high on germanium. Barriers for holes were 0.7 eV too high on average, and Al₂O₃'s and HfO₂'s on silicon 0.9 to 2.3 eV too high. Nine of the alloy channels weren't compared, SiGe among them. The channel's gap, which the barrier for electrons subtracts, is unchecked, as are the density, the permittivity and the bonds.", "properties": {}}, "known_limit": "Where our DFT code holds a lanthanide's 4f shell in the core, it uses pslibrary's PAW files with an added f projector. That projector was set by agreement with VASP, so a repeat in VASP isn't wholly independent.", "caveats": ["The potential feels no long-range field, and it sets where the ions near the interface end up, and so the interface's dipole. Melting eight pairs again in r²SCAN moved their mean barriers by up to 0.7 eV, and the standard errors leave that out.", "A stack has a gap if r²SCAN gives it over 0.3 eV at its one k-point. The others are averaged in, and the mean is unsound if they are the majority.", "The learned potential treated Tm as Lu. DFT has Tm with its 4f shell in the core, so the edges leave out any 4f levels.", "By our own rule, a cell is partly crystallised if its cations' strongest Bragg peak is over half a perfect crystal's. Glassy ones have 0.15 to 0.4 of it, and some lie between.", "The hybrid's gaps of these glasses can miss those of real films by about 2 eV either way. Silica's is 9.9 eV against a measured 8.9 (Afanas'ev and Stesmans, 2000)."], "this_stack": {"electron_barrier_ev": 0.572, "hole_barrier_ev": 2.317, "r2scan_gap_at_one_k_point_ev": 0.853}, "mean_of_all_stacks": {"electron_barrier_ev": 1.299, "hole_barrier_ev": 1.587, "percent_with_a_gap": 70.0}, "partly_crystallised": false, "strongest_bragg_peak_of_the_cations": 0.36, "mean_atom_of_the_channel_faces": {"bonds_to_insulator_anions": 2.0, "bonds_to_insulator_cations": 0.0, "bonds_along_the_face": 0.0, "share_with_under_four_bonds": 0.062}, "largest_force_left_ev_angstrom": 0.111, "quench_ps": 14.4, "structure_from_learned_potential": {"lattice_angstrom": [[10.88, 0.0, 0.0], [0.0, 10.88, 0.0], [0.0, 0.0, 31.098]], "sites_fractional": [["Si", 0.047, 0.0132, 0.4352], ["Si", 0.2259, 0.2372, 0.4329], ["Si", 0.9611, 0.4851, 0.4378], ["Si", 0.2637, 0.7581, 0.435], ["Si", 0.4599, 0.975, 0.4434], ["Si", 0.7738, 0.2497, 0.4396], ["Si", 0.5459, 0.4965, 0.4554], ["Si", 0.7209, 0.733, 0.4405], ["Si", 0.1111, 0.3776, 0.3939], ["Si", 0.3717, 0.1225, 0.3942], ["Si", 0.1334, 0.8689, 0.3889], ["Si", 0.385, 0.6048, 0.4026], ["Si", 0.6253, 0.3648, 0.3988], ["Si", 0.8834, 0.1127, 0.3957], ["Si", 0.611, 0.8731, 0.3978], ["Si", 0.8642, 0.631, 0.3933], ["Si", 0.9948, 0.2475, 0.3497], ["Si", 0.2531, 0.0014, 0.348], ["Si", 0.9971, 0.7474, 0.3494], ["Si", 0.2502, 0.4993, 0.3532], ["Si", 0.4999, 0.248, 0.3518], ["Si", 0.7453, 0.9945, 0.3529], ["Si", 0.4947, 0.7417, 0.353], ["Si", 0.7442, 0.4956, 0.3513], ["Si", 0.125, 0.125, 0.3061], ["Si", 0.375, 0.375, 0.3061], ["Si", 0.125, 0.625, 0.3061], ["Si", 0.375, 0.875, 0.3061], ["Si", 0.625, 0.125, 0.3061], ["Si", 0.875, 0.375, 0.3061], ["Si", 0.625, 0.625, 0.3061], ["Si", 0.875, 0.875, 0.3061], ["Si", 0.0, 0.0, 0.2624], ["Si", 0.25, 0.25, 0.2624], ["Si", 0.0, 0.5, 0.2624], ["Si", 0.25, 0.75, 0.2624], ["Si", 0.5, 0.0, 0.2624], ["Si", 0.75, 0.25, 0.2624], ["Si", 0.5, 0.5, 0.2624], ["Si", 0.75, 0.75, 0.2624], ["Si", 0.125, 0.375, 0.2187], ["Si", 0.375, 0.125, 0.2187], ["Si", 0.125, 0.875, 0.2187], ["Si", 0.375, 0.625, 0.2187], ["Si", 0.625, 0.375, 0.2187], ["Si", 0.875, 0.125, 0.2187], ["Si", 0.625, 0.875, 0.2187], ["Si", 0.875, 0.625, 0.2187], ["Si", 0.0, 0.25, 0.1749], ["Si", 0.25, 0.0, 0.1749], ["Si", 0.0, 0.75, 0.1749], ["Si", 0.25, 0.5, 0.1749], ["Si", 0.5, 0.25, 0.1749], ["Si", 0.75, 0.0, 0.1749], ["Si", 0.5, 0.75, 0.1749], ["Si", 0.75, 0.5, 0.1749], ["Si", 0.125, 0.125, 0.1312], ["Si", 0.375, 0.375, 0.1312], ["Si", 0.125, 0.625, 0.1312], ["Si", 0.375, 0.875, 0.1312], ["Si", 0.625, 0.125, 0.1312], ["Si", 0.875, 0.375, 0.1312], ["Si", 0.625, 0.625, 0.1312], ["Si", 0.875, 0.875, 0.1312], ["Si", 0.0054, 0.9976, 0.0877], ["Si", 0.247, 0.2528, 0.087], ["Si", 0.0017, 0.5012, 0.0883], ["Si", 0.251, 0.7492, 0.0861], ["Si", 0.4953, 0.0075, 0.0879], ["Si", 0.7451, 0.2496, 0.0862], ["Si", 0.5089, 0.4953, 0.0876], ["Si", 0.7471, 0.7511, 0.088], ["Si", 0.1307, 0.3854, 0.0428], ["Si", 0.3728, 0.1335, 0.0423], ["Si", 0.1267, 0.8763, 0.0407], ["Si", 0.3952, 0.63, 0.0461], ["Si", 0.6222, 0.3717, 0.0383], ["Si", 0.877, 0.1217, 0.0468], ["Si", 0.627, 0.8879, 0.047], ["Si", 0.8735, 0.6226, 0.0464], ["Si", 0.9745, 0.2726, 0.0063], ["Si", 0.2745, 0.9897, 0.9969], ["Si", 0.969, 0.7667, 0.001], ["Si", 0.2909, 0.4919, 0.0033], ["Si", 0.4735, 0.2687, 0.9929], ["Si", 0.7748, 0.9799, 0.0015], ["Si", 0.4935, 0.7844, 0.0015], ["Si", 0.7759, 0.4796, 1.0], ["Tm", 0.3594, 0.3471, 0.5253], ["O", 0.0996, 0.8202, 0.6643], ["Tm", 0.4452, 0.5264, 0.8024], ["N", 0.2615, 0.5532, 0.8328], ["O", 0.9225, 0.0582, 0.7949], ["O", 0.7223, 0.681, 0.7178], ["Tm", 0.9811, 0.8136, 0.608], ["Tm", 0.1537, 0.5398, 0.6049], ["O", 0.0236, 0.1982, 0.9623], ["O", 0.2138, 0.0349, 0.9501], ["O", 0.7642, 0.2894, 0.7756], ["N", 0.3116, 0.1681, 0.5526], ["O", 0.3766, 0.2324, 0.6913], ["O", 0.8053, 0.3606, 0.5605], ["O", 0.9485, 0.531, 0.7362], ["Tm", 0.5096, 0.9724, 0.8156], ["N", 0.209, 0.0052, 0.725], ["O", 0.7263, 0.6013, 0.5613], ["Tm", 0.8162, 0.5046, 0.6152], ["O", 0.4495, 0.0212, 0.8781], ["O", 0.2658, 0.2165, 0.8865], ["Tm", 0.7452, 0.4712, 0.7363], ["N", 0.6674, 0.0154, 0.5575], ["O", 0.5618, 0.4037, 0.7191], ["O", 0.3125, 0.733, 0.8966], ["O", 0.5838, 0.2013, 0.8297], ["N", 0.6963, 0.5468, 0.8031], ["Tm", 0.7161, 0.0116, 0.6243], ["Tm", 0.0046, 0.3509, 0.6874], ["Tm", 0.83, 0.9384, 0.8394], ["O", 0.0035, 0.4119, 0.6193], ["Tm", 0.8059, 0.0713, 0.7385], ["O", 0.1397, 0.4155, 0.9115], ["N", 0.6494, 0.6121, 0.465], ["Tm", 0.8572, 0.1734, 0.9249], ["Tm", 0.5959, 0.7101, 0.6658], ["O", 0.4924, 0.0283, 0.4899], ["N", 0.1431, 0.1212, 0.4559], ["Tm", 0.6788, 0.7933, 0.5511], ["O", 0.4275, 0.0464, 0.6276], ["O", 0.7392, 0.2049, 0.6165], ["O", 0.0088, 0.9367, 0.4801], ["O", 0.5071, 0.316, 0.5973], ["Tm", 0.8326, 0.011, 0.5113], ["Tm", 0.1411, 0.5366, 0.7661], ["O", 0.6973, 0.8888, 0.8883], ["N", 0.3819, 0.8821, 0.9811], ["O", 0.3805, 0.3432, 0.7776], ["O", 0.6069, 0.5299, 0.6372], ["O", 0.1342, 0.1927, 0.8147], ["O", 0.6891, 0.9531, 0.7889], ["O", 0.8793, 0.6289, 0.8853], ["O", 0.0252, 0.4349, 0.8153], ["O", 0.9559, 0.5557, 0.486], ["Tm", 0.5184, 0.5343, 0.5731], ["O", 0.8644, 0.7751, 0.804], ["O", 0.2439, 0.565, 0.665], ["O", 0.7201, 0.0579, 0.9596], ["O", 0.3308, 0.5883, 0.7454], ["Tm", 0.1473, 0.0592, 0.8701], ["N", 0.8542, 0.8577, 0.9817], ["O", 0.1131, 0.7319, 0.7521], ["Tm", 0.5501, 0.2363, 0.7606], ["Tm", 0.9312, 0.2509, 0.8143], ["Tm", 0.9939, 0.7454, 0.5029], ["Tm", 0.3396, 0.5362, 0.9022], ["Tm", 0.4314, 0.0016, 0.5554], ["O", 0.1184, 0.194, 0.639], ["O", 0.8604, 0.3736, 0.4531], ["Tm", 0.424, 0.018, 0.6962], ["O", 0.782, 0.8117, 0.4812], ["Tm", 0.2916, 0.7173, 0.5374], ["O", 0.687, 0.818, 0.6229], ["O", 0.2843, 0.3332, 0.4667], ["N", 0.4859, 0.4287, 0.8694], ["N", 0.4766, 0.7683, 0.8067], ["O", 0.0294, 0.7017, 0.9585], ["N", 0.8469, 0.3236, 0.8778], ["N", 0.8737, 0.3673, 0.9812], ["O", 0.1694, 0.3687, 0.7281], ["O", 0.5047, 0.1851, 0.9497], ["O", 0.9096, 0.6609, 0.6419], ["Tm", 0.666, 0.7459, 0.7809], ["O", 0.954, 0.0581, 0.8823], ["Tm", 0.3543, 0.4317, 0.7056], ["Tm", 0.9359, 0.7202, 0.7066], ["O", 0.2596, 0.908, 0.5469], ["Tm", 0.2576, 0.7433, 0.6988], ["Tm", 0.7649, 0.7386, 0.9296], ["O", 0.4286, 0.0819, 0.766], ["Tm", 0.9381, 0.2191, 0.5973], ["N", 0.5515, 0.4195, 0.5075], ["Tm", 0.8879, 0.5902, 0.8206], ["Tm", 0.6184, 0.3082, 0.6571], ["Tm", 0.2079, 0.2562, 0.9493], ["Tm", 0.1898, 0.3677, 0.8461], ["O", 0.8013, 0.3917, 0.6748], ["O", 0.9761, 0.1154, 0.5436], ["O", 0.7553, 0.5545, 0.9552], ["O", 0.2589, 0.5914, 0.9651], ["Tm", 0.4606, 0.2254, 0.8826], ["O", 0.1867, 0.7134, 0.4781], ["O", 0.6291, 0.1227, 0.7018], ["Tm", 0.0717, 0.9249, 0.7689], ["N", 0.3631, 0.374, 0.9756], ["Tm", 0.3207, 0.2074, 0.62], ["Tm", 0.2138, 0.7726, 0.9506], ["Tm", 0.1584, 0.0663, 0.5232], ["Tm", 0.7679, 0.487, 0.5081], ["Tm", 0.5511, 0.9623, 0.9311], ["O", 0.3623, 0.86, 0.4548], ["O", 0.4865, 0.7336, 0.5578], ["Tm", 0.9362, 0.4701, 0.9195], ["O", 0.7436, 0.1875, 0.4867], ["N", 0.3125, 0.513, 0.5648], ["Tm", 0.0587, 0.0319, 0.6756], ["O", 0.8842, 0.8406, 0.5508], ["O", 0.9206, 0.9175, 0.7201], ["O", 0.4427, 0.817, 0.6893], ["O", 0.9133, 0.006, 0.627], ["O", 0.5788, 0.7664, 0.9576], ["Tm", 0.6512, 0.2319, 0.5509], ["Tm", 0.2515, 0.1894, 0.7536], ["Tm", 0.6749, 0.3789, 0.844], ["O", 0.1635, 0.9067, 0.8311], ["O", 0.9555, 0.1765, 0.7112], ["O", 0.0993, 0.6976, 0.5666], ["Tm", 0.29, 0.7541, 0.8304]]}, "structure_after_r2scan": {"lattice_angstrom": [[10.88, 0.0, 0.0], [0.0, 10.88, 0.0], [0.0, 0.0, 31.098]], "sites_fractional": [["Si", 0.049, 0.0172, 0.4354], ["Si", 0.2261, 0.2388, 0.4319], ["Si", 0.9605, 0.4879, 0.4356], ["Si", 0.2613, 0.76, 0.4328], ["Si", 0.4625, 0.9721, 0.4383], ["Si", 0.7713, 0.2539, 0.4376], ["Si", 0.5431, 0.5027, 0.4537], ["Si", 0.7221, 0.7347, 0.4375], ["Si", 0.111, 0.3783, 0.3932], ["Si", 0.3717, 0.1249, 0.3936], ["Si", 0.1306, 0.8721, 0.3883], ["Si", 0.3826, 0.6056, 0.402], ["Si", 0.6228, 0.3674, 0.3981], ["Si", 0.8826, 0.1131, 0.3961], ["Si", 0.6116, 0.8721, 0.3947], ["Si", 0.8647, 0.6324, 0.3916], ["Si", 0.9943, 0.2475, 0.3496], ["Si", 0.2535, 0.0023, 0.3475], ["Si", 0.9976, 0.7482, 0.3485], ["Si", 0.2499, 0.499, 0.3524], ["Si", 0.4999, 0.2482, 0.3509], ["Si", 0.7465, 0.9954, 0.3519], ["Si", 0.4929, 0.7404, 0.3517], ["Si", 0.744, 0.4953, 0.3505], ["Si", 0.125, 0.125, 0.3061], ["Si", 0.375, 0.375, 0.3061], ["Si", 0.125, 0.625, 0.3061], ["Si", 0.375, 0.875, 0.3061], ["Si", 0.625, 0.125, 0.3061], ["Si", 0.875, 0.375, 0.3061], ["Si", 0.625, 0.625, 0.3061], ["Si", 0.875, 0.875, 0.3061], ["Si", 0.0, 0.0, 0.2624], ["Si", 0.25, 0.25, 0.2624], ["Si", 0.0, 0.5, 0.2624], ["Si", 0.25, 0.75, 0.2624], ["Si", 0.5, 0.0, 0.2624], ["Si", 0.75, 0.25, 0.2624], ["Si", 0.5, 0.5, 0.2624], ["Si", 0.75, 0.75, 0.2624], ["Si", 0.125, 0.375, 0.2187], ["Si", 0.375, 0.125, 0.2187], ["Si", 0.125, 0.875, 0.2187], ["Si", 0.375, 0.625, 0.2187], ["Si", 0.625, 0.375, 0.2187], ["Si", 0.875, 0.125, 0.2187], ["Si", 0.625, 0.875, 0.2187], ["Si", 0.875, 0.625, 0.2187], ["Si", 0.0, 0.25, 0.1749], ["Si", 0.25, 0.0, 0.1749], ["Si", 0.0, 0.75, 0.1749], ["Si", 0.25, 0.5, 0.1749], ["Si", 0.5, 0.25, 0.1749], ["Si", 0.75, 0.0, 0.1749], ["Si", 0.5, 0.75, 0.1749], ["Si", 0.75, 0.5, 0.1749], ["Si", 0.125, 0.125, 0.1312], ["Si", 0.375, 0.375, 0.1312], ["Si", 0.125, 0.625, 0.1312], ["Si", 0.375, 0.875, 0.1312], ["Si", 0.625, 0.125, 0.1312], ["Si", 0.875, 0.375, 0.1312], ["Si", 0.625, 0.625, 0.1312], ["Si", 0.875, 0.875, 0.1312], ["Si", 0.0041, 0.9986, 0.087], ["Si", 0.2475, 0.2529, 0.0869], ["Si", 0.001, 0.5024, 0.0879], ["Si", 0.251, 0.75, 0.0855], ["Si", 0.497, 0.0062, 0.0873], ["Si", 0.746, 0.2498, 0.0858], ["Si", 0.5093, 0.4959, 0.0874], ["Si", 0.7467, 0.7523, 0.0878], ["Si", 0.1334, 0.3876, 0.0425], ["Si", 0.3738, 0.1343, 0.0419], ["Si", 0.1257, 0.8776, 0.0393], ["Si", 0.3981, 0.6333, 0.0457], ["Si", 0.6245, 0.3735, 0.0376], ["Si", 0.8784, 0.1244, 0.0449], ["Si", 0.6299, 0.8896, 0.0449], ["Si", 0.8718, 0.624, 0.046], ["Si", 0.9786, 0.2772, 0.0052], ["Si", 0.2748, 0.9941, 0.9954], ["Si", 0.9661, 0.764, 0.9994], ["Si", 0.2954, 0.4925, 0.0035], ["Si", 0.4755, 0.2692, 0.9932], ["Si", 0.7784, 0.9828, 0.9982], ["Si", 0.4939, 0.7876, 0.9994], ["Si", 0.7769, 0.4831, 0.9985], ["Tm", 0.3559, 0.3568, 0.5236], ["O", 0.0904, 0.8221, 0.66], ["Tm", 0.4461, 0.5409, 0.7997], ["N", 0.2618, 0.5687, 0.8292], ["O", 0.9264, 0.0678, 0.7904], ["O", 0.7212, 0.6884, 0.7166], ["Tm", 0.9449, 0.8141, 0.6089], ["Tm", 0.1391, 0.5488, 0.6054], ["O", 0.0282, 0.2074, 0.96], ["O", 0.215, 0.0416, 0.9484], ["O", 0.7684, 0.3017, 0.7761], ["N", 0.3304, 0.1678, 0.5476], ["O", 0.3805, 0.2401, 0.6876], ["O", 0.7983, 0.3652, 0.5599], ["O", 0.9438, 0.5373, 0.7374], ["Tm", 0.5175, 0.9818, 0.8163], ["N", 0.2159, 0.0053, 0.7209], ["O", 0.7289, 0.6057, 0.5595], ["Tm", 0.8079, 0.4994, 0.6144], ["O", 0.4431, 0.0246, 0.8773], ["O", 0.2684, 0.2206, 0.885], ["Tm", 0.738, 0.4797, 0.7367], ["N", 0.6654, 0.0179, 0.5545], ["O", 0.554, 0.414, 0.7211], ["O", 0.3049, 0.7377, 0.8975], ["O", 0.588, 0.2048, 0.8304], ["N", 0.6948, 0.5578, 0.8029], ["Tm", 0.6921, 0.0162, 0.622], ["Tm", 0.9889, 0.3724, 0.6911], ["Tm", 0.8357, 0.9464, 0.8367], ["O", 0.0027, 0.401, 0.6222], ["Tm", 0.8127, 0.0838, 0.7349], ["O", 0.1522, 0.4234, 0.9077], ["N", 0.6494, 0.6163, 0.4625], ["Tm", 0.8553, 0.1932, 0.926], ["Tm", 0.6021, 0.7186, 0.6629], ["O", 0.5057, 0.0168, 0.4849], ["N", 0.1454, 0.1239, 0.4561], ["Tm", 0.6821, 0.7941, 0.5451], ["O", 0.465, 0.054, 0.6261], ["O", 0.728, 0.2083, 0.6163], ["O", 0.0109, 0.9418, 0.4802], ["O", 0.5029, 0.329, 0.5968], ["Tm", 0.8327, 0.0208, 0.5083], ["Tm", 0.1458, 0.5471, 0.7658], ["O", 0.6946, 0.8962, 0.8832], ["N", 0.3825, 0.8865, 0.9793], ["O", 0.369, 0.3477, 0.7782], ["O", 0.6048, 0.539, 0.636], ["O", 0.1401, 0.193, 0.8124], ["O", 0.696, 0.9631, 0.787], ["O", 0.8827, 0.6406, 0.8833], ["O", 0.0341, 0.4346, 0.8136], ["O", 0.9547, 0.5585, 0.4835], ["Tm", 0.5131, 0.5409, 0.5728], ["O", 0.8721, 0.7803, 0.801], ["O", 0.2414, 0.5777, 0.6626], ["O", 0.7227, 0.0585, 0.9559], ["O", 0.3313, 0.5972, 0.742], ["Tm", 0.1496, 0.0653, 0.871], ["N", 0.8574, 0.8597, 0.978], ["O", 0.111, 0.739, 0.7478], ["Tm", 0.5476, 0.245, 0.7626], ["Tm", 0.9355, 0.2539, 0.819], ["Tm", 0.9925, 0.7504, 0.5018], ["Tm", 0.3342, 0.541, 0.9018], ["Tm", 0.442, 0.9963, 0.549], ["O", 0.134, 0.1565, 0.6234], ["O", 0.8606, 0.3761, 0.4502], ["Tm", 0.4288, 0.0247, 0.6969], ["O", 0.7839, 0.8138, 0.4779], ["Tm", 0.2843, 0.7221, 0.5373], ["O", 0.7154, 0.8158, 0.6204], ["O", 0.2851, 0.3378, 0.4645], ["N", 0.4756, 0.4313, 0.8656], ["N", 0.4787, 0.7799, 0.8049], ["O", 0.0255, 0.6913, 0.9573], ["N", 0.8476, 0.3445, 0.8783], ["N", 0.8781, 0.3731, 0.9798], ["O", 0.1684, 0.3781, 0.725], ["O", 0.5068, 0.1853, 0.9495], ["O", 0.9171, 0.6424, 0.6432], ["Tm", 0.6704, 0.7561, 0.7804], ["O", 0.9523, 0.0914, 0.8763], ["Tm", 0.3491, 0.4416, 0.702], ["Tm", 0.936, 0.7244, 0.7068], ["O", 0.2608, 0.9138, 0.5454], ["Tm", 0.2568, 0.7554, 0.6962], ["Tm", 0.7611, 0.7435, 0.9269], ["O", 0.428, 0.0897, 0.7657], ["Tm", 0.9365, 0.2066, 0.6005], ["N", 0.5469, 0.4296, 0.5058], ["Tm", 0.8917, 0.5923, 0.8195], ["Tm", 0.6075, 0.3062, 0.6587], ["Tm", 0.2123, 0.2619, 0.9484], ["Tm", 0.2086, 0.3694, 0.8409], ["O", 0.789, 0.3953, 0.6756], ["O", 0.9688, 0.1268, 0.5417], ["O", 0.7591, 0.5602, 0.9535], ["O", 0.2592, 0.5916, 0.9656], ["Tm", 0.4624, 0.2298, 0.8833], ["O", 0.1857, 0.7178, 0.4766], ["O", 0.6257, 0.1353, 0.7046], ["Tm", 0.0727, 0.9326, 0.7671], ["N", 0.3691, 0.3771, 0.9749], ["Tm", 0.3322, 0.2004, 0.6159], ["Tm", 0.2107, 0.7715, 0.9529], ["Tm", 0.157, 0.0728, 0.5258], ["Tm", 0.7666, 0.4871, 0.5061], ["Tm", 0.5482, 0.9673, 0.9304], ["O", 0.3621, 0.8616, 0.4506], ["O", 0.4851, 0.7429, 0.5569], ["Tm", 0.949, 0.4903, 0.9208], ["O", 0.738, 0.1987, 0.4855], ["N", 0.3042, 0.5235, 0.5647], ["Tm", 0.064, 0.0266, 0.6702], ["O", 0.8804, 0.8506, 0.5475], ["O", 0.9216, 0.9242, 0.7178], ["O", 0.4454, 0.8264, 0.6847], ["O", 0.9003, 0.0121, 0.6267], ["O", 0.5758, 0.7696, 0.9543], ["Tm", 0.6454, 0.2385, 0.5505], ["Tm", 0.2486, 0.196, 0.751], ["Tm", 0.6745, 0.3901, 0.8445], ["O", 0.1533, 0.913, 0.8307], ["O", 0.9608, 0.1835, 0.7017], ["O", 0.0866, 0.7042, 0.565], ["Tm", 0.2917, 0.7691, 0.832]]}, "definitions": "The barrier for holes is the channel's valence edge less the insulator's, and that for electrons is the insulator's conduction edge less the channel's. By our own rule, the glass's valence edge passes over one filled level for every 20 anions, which in oxides usually puts it 0.2 to 0.7 eV under the highest, and with nitrogen can put it further. Its conduction edge passes over up to as many empty levels that are spread over fewer than ten atoms.", "run_times": ["r²SCAN and HSE06 on the channel's crystal in our DFT code (8 atoms): 26 s on 16 vCPUs (Intel Xeon).", "melt, quench and vibrations of the glass with PET-MAD, 6 runs (97 atoms): 1,436 to 1,879 s each on 4 vCPUs (AMD EPYC, Intel Xeon).", "r²SCAN relaxation of the glass in our DFT code, 6 runs (97 atoms): 157 to 690 s each on 16 vCPUs (AMD EPYC, Intel Xeon).", "levels of the glass in our DFT code, once with HSE06 and twice with dielectric-dependent PBE0, 6 runs (97 atoms): 220 to 539 s each on 16 vCPUs (AMD EPYC, Intel Xeon).", "melt and quench of the insulator on the channel with PET-MAD, 10 runs (216 atoms): 531 to 3,846 s each on 16 vCPUs (AMD EPYC, Intel Xeon).", "r²SCAN relaxation of the stack in our DFT code, 10 runs (216 atoms): 130 to 386 s each on 16 vCPUs (AMD EPYC, Intel Xeon)."]}